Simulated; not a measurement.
{"material": "Cd(0001) on B-ended ZrB₂(0001) (aluminium diboride structure)", "family": "metal films on borides", "design": {"metal": "Cd(0001)", "substrate": "ZrB2(0001):B"}, "interface": "Cd(0001) on B-ended ZrB₂(0001) (aluminium diboride structure)", "metal_structure": "hcp", "model": "A clean film on a clean face, at 0 K. It is strained to a common cell with at least six of its atoms to a layer, and never to a smaller one or a multiple of that, even where the two lattices match, so it usually meets the face at many different sites. The work of adhesion is the work to part them, or twice the metal's surface energy if that is less. The contact angle follows from it by the Young–Dupré equation.", "method": "r²SCAN+rVV10 with PAW at 450 eV, in the DFT code. The learned potential PET-MAD searched for the face's reconstruction and the film's placing, and DFT relaxed the lowest that it found, with the ceramic's lower half held and the film's outer layers rigid. There is no dipole correction. Each material's crystal and surface energy, and an insulator's band edges, were calculated once beforehand, and aren't among this design's timed runs.", "check_against_measurements": {"summary": "The work of adhesion was compared with published wetting, mostly read at second hand (Samsonov 1973, Passerone 2006 and 2007, and others). Nearly all is of liquid drops, whose works were divided by 0.78, the median ratio of the liquids' measured tensions to the calculated surface energies. On 18 pairs, changes were 1.21 J/m² off, against 1.36 for predicting none. All 18 were calculated to wet fully, though 13 were measured at over 90°, perhaps on oxidised faces. Each value is then twice the metal's surface energy, whatever the substrate. With one disputed pair, Cu on TiB₂, the method is no better than predicting no change. The height is unchecked. Those pairs are all on TiB₂, ZrB₂ and HfB₂, so the other borides are unchecked, as are films of Sb, Bi and compounds.", "properties": {"work of adhesion": {"bar": "missed, with an error in a change of 1.21 J/m² where at most 0.45 was allowed, and 55% of signs right where 80% were needed", "least_change_taken_as_resolved": "1.3 J/m²"}}}, "work_of_adhesion_J_per_m2": 0.92, "work_to_part_J_per_m2": 2.36, "work_to_part_before_sides_relax_J_per_m2": 2.47, "work_to_part_by_PET_MAD_J_per_m2": 1.36, "contact_angle_degrees": 0, "metal_surface_energy_J_per_m2": 0.46, "ceramic_surface_energy_mean_of_both_faces_J_per_m2": 4.35, "first_layer_above_highest_ceramic_atom_angstrom": 2.27, "first_layer_to_nearest_ceramic_atom": {"Cd–B": {"least_angstrom": 2.39, "mean_angstrom": 2.45}, "Cd–Zr": {"least_angstrom": 3.69, "mean_angstrom": 4.19}}, "area_angstrom2": 104.0, "film_principal_strains": [0.0239, 0.0239], "angle_as_laid_between_film_shortest_in_plane_bond_and_face_shortest_repeat_degrees": 16.1, "k_mesh": [3, 3, 1], "structure_relaxed_by_PET_MAD": {"cell_angstrom": [[-9.492, 5.48, 0.0], [-9.492, -5.48, 0.0], [0.0, 0.0, 30.058]], "elements": ["B", "B", "B", "B", "B", "B", "B", "B", "B", "B", "B", "B", "B", "B", "B", "B", "B", "B", "B", "B", "B", "B", "B", "B", "Zr", "Zr", "Zr", "Zr", "Zr", "Zr", "Zr", "Zr", "Zr", "Zr", "Zr", "Zr", "B", "B", "B", "B", "B", "B", "B", "B", "B", "B", "B", "B", "B", "B", "B", "B", "B", "B", "B", "B", "B", "B", "B", "B", "Zr", "Zr", "Zr", "Zr", "Zr", "Zr", "Zr", "Zr", "Zr", "Zr", "Zr", "Zr", "B", "B", "B", "B", "B", "B", "B", "B", "B", "B", "B", "B", "B", "B", "B", "B", "B", "B", "B", "B", "B", "B", "B", "B", "Zr", "Zr", "Zr", "Zr", "Zr", "Zr", "Zr", "Zr", "Zr", "Zr", "Zr", "Zr", "Cd", "Cd", "Cd", "Cd", "Cd", "Cd", "Cd", "Cd", "Cd", "Cd", "Cd", "Cd", "Cd", "Cd", "Cd", "Cd", "Cd", "Cd", "Cd", "Cd", "Cd", "Cd", "Cd", "Cd", "Cd", "Cd", "Cd", "Cd", "Cd", "Cd", "Cd", "Cd", "Cd", "Cd", "Cd", "Cd", "Cd", "Cd", "Cd", "Cd", "Cd", "Cd", "Cd", "Cd", "Cd", "Cd", "Cd", "Cd", "Cd", "Cd", "Cd", "Cd"], "positions_angstrom": [[-15.816, -1.821, 14.224], [-12.647, -1.824, 14.251], [-11.074, 0.917, 14.243], [-11.062, -4.562, 14.218], [-9.492, -1.823, 14.236], [-7.917, 0.926, 14.243], [-17.398, 0.909, 14.209], [-6.328, -1.836, 14.243], [-4.727, 0.924, 14.244], [-14.236, 0.907, 14.243], [-12.646, 3.647, 14.229], [-9.489, 3.658, 14.208], [-14.235, -0.906, 14.22], [-11.074, -0.912, 14.209], [-9.491, 1.832, 14.232], [-9.492, -3.655, 14.241], [-7.918, -0.916, 14.242], [-6.327, 1.845, 14.242], [-15.823, 1.821, 14.235], [-4.731, -0.918, 14.246], [-3.155, 1.833, 14.228], [-12.647, 1.824, 14.216], [-11.065, 4.564, 14.244], [-7.908, 4.571, 14.248], [-15.816, -0.001, 12.52], [-12.652, 0.003, 12.521], [-11.068, 2.745, 12.519], [-11.071, -2.737, 12.521], [-9.492, -0.005, 12.522], [-7.916, 2.74, 12.518], [-7.902, -2.747, 12.52], [-6.328, 0.0, 12.527], [-4.75, 2.749, 12.52], [-14.226, 2.742, 12.52], [-3.158, 0.012, 12.519], [-9.489, 5.484, 12.52], [-6.326, 3.654, 10.731], [-12.654, -1.826, 10.733], [-11.072, 0.914, 10.732], [-1.581, 0.915, 10.73], [-9.489, -1.826, 10.733], [-7.907, 0.913, 10.734], [-7.908, -4.565, 10.73], [-6.325, -1.824, 10.735], [-4.745, 0.914, 10.735], [-14.236, 0.915, 10.732], [-3.162, -1.824, 10.732], [-9.49, 3.654, 10.729], [-14.236, -0.914, 10.73], [-11.072, -0.913, 10.73], [-9.49, 1.826, 10.732], [-9.49, -3.653, 10.732], [-7.907, -0.913, 10.735], [-6.326, 1.825, 10.735], [-6.325, -3.653, 10.733], [-4.745, -0.912, 10.736], [-3.163, 1.827, 10.732], [-12.654, 1.827, 10.731], [-1.581, -0.913, 10.733], [-7.908, 4.566, 10.732], [-15.82, 0.0, 8.962], [-12.656, -0.0, 8.962], [-11.074, 2.74, 8.962], [-11.074, -2.74, 8.962], [-9.492, 0.0, 8.962], [-7.91, 2.74, 8.962], [-7.91, -2.74, 8.962], [-6.328, -0.0, 8.962], [-4.746, 2.74, 8.962], [-4.746, -2.74, 8.962], [-3.164, -0.0, 8.962], [0.0, 0.0, 8.962], [-15.819, -1.826, 7.189], [-12.655, -1.826, 7.189], [-11.074, 0.914, 7.189], [-11.074, -4.566, 7.189], [-9.492, -1.826, 7.189], [-7.91, 0.914, 7.189], [-7.91, -4.566, 7.189], [-6.328, -1.826, 7.189], [-4.746, 0.914, 7.189], [-14.237, 0.914, 7.189], [-3.164, -1.826, 7.189], [-9.492, 3.654, 7.189], [-14.238, -0.914, 7.189], [-11.074, -0.914, 7.189], [-9.493, 1.826, 7.189], [-9.493, -3.654, 7.189], [-7.911, -0.914, 7.189], [-6.329, 1.826, 7.189], [-6.329, -3.654, 7.189], [-4.747, -0.914, 7.189], [-3.165, 1.826, 7.189], [-12.656, 1.826, 7.189], [-1.583, -0.914, 7.189], [-7.911, 4.566, 7.189], [-15.82, 0.0, 5.5], [-12.656, 0.0, 5.5], [-11.074, 2.74, 5.5], [-11.074, -2.74, 5.5], [-9.492, -0.0, 5.5], [-7.91, 2.74, 5.5], [-7.91, -2.74, 5.5], [-6.328, 0.0, 5.5], [-4.746, 2.74, 5.5], [-4.746, -2.74, 5.5], [-3.164, 0.0, 5.5], [-0.0, -0.0, 5.5], [-14.218, -0.299, 16.546], [-17.171, 0.542, 16.547], [-19.31, -1.562, 16.544], [-21.516, -3.709, 16.534], [-20.038, 1.363, 16.536], [-22.212, -0.77, 16.431], [-24.474, -2.876, 16.428], [-22.922, 2.224, 16.493], [-25.194, 0.123, 16.212], [-27.426, -1.968, 16.484], [-25.858, 3.118, 16.517], [-28.101, 1.03, 16.517], [-20.805, 4.346, 16.553], [-23.223, -4.057, 19.103], [-16.674, 2.272, 19.065], [-18.848, 0.112, 19.116], [-21.008, -2.016, 19.091], [-19.6, 3.055, 19.105], [-21.781, 0.914, 19.073], [-23.962, -1.138, 18.983], [-22.502, 3.919, 19.126], [-24.658, 1.796, 19.029], [-26.834, -0.287, 19.023], [-15.91, -0.673, 19.112], [-18.05, -2.824, 19.099], [-29.755, 0.529, 19.128], [-14.215, -0.293, 21.772], [-17.135, 0.55, 21.772], [-19.326, -1.558, 21.772], [-21.516, -3.666, 21.772], [-20.056, 1.393, 21.772], [-22.246, -0.715, 21.772], [-24.437, -2.822, 21.772], [-22.976, 2.236, 21.772], [-25.167, 0.128, 21.772], [-27.357, -1.979, 21.772], [-25.897, 3.079, 21.772], [-28.087, 0.972, 21.772], [-20.786, 4.344, 21.772], [-23.22, -4.087, 24.558], [-16.649, 2.236, 24.558], [-18.839, 0.128, 24.558], [-21.029, -1.979, 24.558], [-19.569, 3.079, 24.558], [-21.76, 0.971, 24.558], [-23.95, -1.136, 24.558], [-22.49, 3.922, 24.558], [-24.68, 1.814, 24.558], [-26.87, -0.293, 24.558], [-15.918, -0.715, 24.558], [-18.109, -2.822, 24.558], [-29.791, 0.55, 24.558]]}, "structure_relaxed_by_DFT": {"cell_angstrom": [[-9.492, 5.48, 0.0], [-9.492, -5.48, 0.0], [0.0, 0.0, 30.058]], "elements": ["B", "B", "B", "B", "B", "B", "B", "B", "B", "B", "B", "B", "B", "B", "B", "B", "B", "B", "B", "B", "B", "B", "B", "B", "Zr", "Zr", "Zr", "Zr", "Zr", "Zr", "Zr", "Zr", "Zr", "Zr", "Zr", "Zr", "B", "B", "B", "B", "B", "B", "B", "B", "B", "B", "B", "B", "B", "B", "B", "B", "B", "B", "B", "B", "B", "B", "B", "B", "Zr", "Zr", "Zr", "Zr", "Zr", "Zr", "Zr", "Zr", "Zr", "Zr", "Zr", "Zr", "B", "B", "B", "B", "B", "B", "B", "B", "B", "B", "B", "B", "B", "B", "B", "B", "B", "B", "B", "B", "B", "B", "B", "B", "Zr", "Zr", "Zr", "Zr", "Zr", "Zr", "Zr", "Zr", "Zr", "Zr", "Zr", "Zr", "Cd", "Cd", "Cd", "Cd", "Cd", "Cd", "Cd", "Cd", "Cd", "Cd", "Cd", "Cd", "Cd", "Cd", "Cd", "Cd", "Cd", "Cd", "Cd", "Cd", "Cd", "Cd", "Cd", "Cd", "Cd", "Cd", "Cd", "Cd", "Cd", "Cd", "Cd", "Cd", "Cd", "Cd", "Cd", "Cd", "Cd", "Cd", "Cd", "Cd", "Cd", "Cd", "Cd", "Cd", "Cd", "Cd", "Cd", "Cd", "Cd", "Cd", "Cd", "Cd"], "positions_angstrom": [[-15.825, -1.819, 14.226], [-12.646, -1.819, 14.25], [-11.08, 0.918, 14.247], [-11.057, -4.561, 14.221], [-9.493, -1.827, 14.241], [-7.928, 0.926, 14.252], [-17.403, 0.903, 14.214], [-6.325, -1.843, 14.26], [-4.726, 0.933, 14.254], [-14.234, 0.9, 14.249], [-12.642, 3.653, 14.238], [-9.492, 3.664, 14.212], [-14.236, -0.903, 14.221], [-11.078, -0.913, 14.217], [-9.494, 1.831, 14.233], [-9.494, -3.662, 14.243], [-7.922, -0.925, 14.254], [-6.334, 1.853, 14.252], [-15.819, 1.817, 14.243], [-4.723, -0.914, 14.264], [-3.156, 1.839, 14.229], [-12.642, 1.823, 14.222], [-11.057, 4.569, 14.247], [-7.913, 4.574, 14.243], [-15.817, -0.0, 12.522], [-12.653, 0.003, 12.517], [-11.071, 2.747, 12.524], [-11.071, -2.736, 12.525], [-9.491, -0.009, 12.53], [-7.92, 2.737, 12.521], [-7.898, -2.748, 12.529], [-6.328, -0.002, 12.545], [-4.755, 2.747, 12.528], [-14.224, 2.746, 12.536], [-3.16, 0.016, 12.529], [-9.489, 5.484, 12.51], [-6.327, 3.652, 10.736], [-12.656, -1.827, 10.741], [-11.072, 0.914, 10.74], [-1.583, 0.916, 10.735], [-9.488, -1.825, 10.739], [-7.908, 0.911, 10.74], [-7.907, -4.564, 10.734], [-6.325, -1.824, 10.742], [-4.747, 0.913, 10.741], [-14.237, 0.916, 10.74], [-3.165, -1.824, 10.738], [-9.492, 3.653, 10.733], [-14.238, -0.913, 10.735], [-11.072, -0.913, 10.734], [-9.49, 1.825, 10.737], [-9.49, -3.651, 10.739], [-7.906, -0.913, 10.741], [-6.327, 1.825, 10.741], [-6.325, -3.65, 10.739], [-4.746, -0.911, 10.743], [-3.165, 1.828, 10.737], [-12.655, 1.83, 10.736], [-1.583, -0.912, 10.739], [-7.908, 4.567, 10.739], [-15.82, 0.0, 8.962], [-12.656, 0.0, 8.962], [-11.074, 2.74, 8.962], [-11.074, -2.74, 8.962], [-9.492, 0.0, 8.962], [-7.91, 2.74, 8.962], [-7.91, -2.74, 8.962], [-6.328, 0.0, 8.962], [-4.746, 2.74, 8.962], [-4.746, -2.74, 8.962], [-3.164, 0.0, 8.962], [0.0, 0.0, 8.962], [-15.819, -1.826, 7.189], [-12.655, -1.826, 7.189], [-11.074, 0.914, 7.189], [-11.074, -4.566, 7.189], [-9.492, -1.826, 7.189], [-7.91, 0.914, 7.189], [-7.91, -4.566, 7.189], [-6.328, -1.826, 7.189], [-4.746, 0.914, 7.189], [-14.237, 0.914, 7.189], [-3.164, -1.826, 7.189], [-9.492, 3.654, 7.189], [-14.238, -0.914, 7.189], [-11.074, -0.914, 7.189], [-9.493, 1.826, 7.189], [-9.493, -3.654, 7.189], [-7.911, -0.914, 7.189], [-6.329, 1.826, 7.189], [-6.329, -3.654, 7.189], [-4.747, -0.914, 7.189], [-3.165, 1.826, 7.189], [-12.656, 1.826, 7.189], [-1.583, -0.914, 7.189], [-7.911, 4.566, 7.189], [-15.82, 0.0, 5.5], [-12.656, 0.0, 5.5], [-11.074, 2.74, 5.5], [-11.074, -2.74, 5.5], [-9.492, 0.0, 5.5], [-7.91, 2.74, 5.5], [-7.91, -2.74, 5.5], [-6.328, 0.0, 5.5], [-4.746, 2.74, 5.5], [-4.746, -2.74, 5.5], [-3.164, 0.0, 5.5], [-0.0, 0.0, 5.5], [-14.222, -0.323, 16.567], [-17.208, 0.528, 16.582], [-19.312, -1.563, 16.577], [-21.543, -3.732, 16.567], [-20.05, 1.329, 16.568], [-22.234, -0.869, 16.511], [-24.584, -2.921, 16.519], [-22.886, 2.165, 16.532], [-25.195, 0.111, 16.23], [-27.488, -1.937, 16.538], [-25.83, 3.128, 16.551], [-28.093, 1.078, 16.553], [-20.815, 4.343, 16.585], [-23.249, -4.062, 19.089], [-16.739, 2.286, 19.092], [-18.862, 0.103, 19.104], [-21.006, -2.053, 19.094], [-19.635, 3.052, 19.1], [-21.778, 0.87, 19.076], [-23.991, -1.153, 19.026], [-22.504, 3.918, 19.105], [-24.633, 1.804, 19.041], [-26.842, -0.254, 19.039], [-15.913, -0.65, 19.094], [-18.023, -2.799, 19.09], [-29.751, 0.535, 19.104], [-14.213, -0.294, 21.674], [-17.134, 0.549, 21.674], [-19.324, -1.559, 21.674], [-21.514, -3.667, 21.674], [-20.054, 1.392, 21.674], [-22.244, -0.716, 21.674], [-24.435, -2.824, 21.674], [-22.975, 2.235, 21.674], [-25.165, 0.127, 21.674], [-27.356, -1.98, 21.674], [-25.895, 3.078, 21.674], [-28.086, 0.97, 21.674], [-20.784, 4.343, 21.674], [-23.218, -4.088, 24.46], [-16.647, 2.235, 24.46], [-18.837, 0.127, 24.46], [-21.028, -1.98, 24.46], [-19.567, 3.078, 24.46], [-21.758, 0.97, 24.46], [-23.948, -1.137, 24.46], [-22.488, 3.921, 24.46], [-24.678, 1.813, 24.46], [-26.869, -0.294, 24.46], [-15.917, -0.716, 24.46], [-18.107, -2.824, 24.46], [-29.789, 0.549, 24.46]]}, "work_of_adhesion_is_capped": "The calculated work to part is larger than the metal's own work of cohesion, so the work of adhesion is the latter. The work to part is the interface's, and a margin of under about 0.1 J/m² doesn't settle which would break first.", "run_times": ["search of a film's placings with PET-MAD (160 atoms): 56 s on 16 vCPUs (AMD EPYC).", "r²SCAN+rVV10 relaxation of a slab, 5 runs (52 to 160 atoms): 63 to 408 s each on 16 vCPUs (AMD EPYC, Intel Xeon)."]}